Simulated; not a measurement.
{"material": "amorphous Tm₀.₇Al₀.₃O₀.₉₁N₀.₃₉ on SiGe₃", "family": "amorphous insulators on silicon, germanium and other cubic channels", "design": {"channel": "SiGe3", "host": "Tm", "guest": "Al", "share": 0.3, "nitrogen": 0.3}, "what": "one cell of amorphous Tm₀.₇Al₀.₃O₀.₉₁N₀.₃₉", "formula": "Al14Tm32N18O42", "method": "Quenched from the melt with the learned potential PET-MAD, which also gave the vibrations, and relaxed with its cell in r²SCAN (our DFT code). The gap with vibrations is from one snapshot, so its difference from the gap at rest is noisy. A gap is at Γ. It passes over one filled level for every 20 anions, and up to as many empty ones that are spread over fewer than ten atoms. The optical permittivity is from r²SCAN in VASP.", "check_against_measurements": {"summary": "This method failed its check, against internal photoemission from one group on 12 channels and photoemission from seven groups on silicon. Between channels, a change in the insulator's conduction edge over the channel's valence edge was 0.68 eV off (root mean square), where 0.5 was allowed and predicting no change gives 0.70. A change of insulator was 0.69 eV off for electrons, against 0.64, and 0.87 for holes, against 0.92. Without silica, both were about twice as far off as predicting no change. Against internal photoemission, the conduction edges of insulators other than silica lay 0.5 eV too low on silicon, on average, and 0.5 eV too high on germanium. Barriers for holes were 0.7 eV too high on average, and Al₂O₃'s and HfO₂'s on silicon 0.9 to 2.3 eV too high. Nine of the alloy channels weren't compared, SiGe among them. The channel's gap, which the barrier for electrons subtracts, is unchecked, as are the density, the permittivity and the bonds.", "properties": {}}, "known_limit": "Where our DFT code holds a lanthanide's 4f shell in the core, it uses pslibrary's PAW files with an added f projector. That projector was set by agreement with VASP, so a repeat in VASP isn't wholly independent.", "caveats": ["The learned potential treated Tm as Lu. DFT has Tm with its 4f shell in the core, so the edges leave out any 4f levels.", "By our own rule, a cell is partly crystallised if its cations' strongest Bragg peak is over half a perfect crystal's. Glassy ones have 0.15 to 0.4 of it, and some lie between.", "The hybrid's gaps of these glasses can miss those of real films by about 2 eV either way. Silica's is 9.9 eV against a measured 8.9 (Afanas'ev and Stesmans, 2000)."], "quench_ps": 14.1, "partly_crystallised": false, "density_g_cm3": 7.788, "optical_permittivity_zz": 4.201, "gap_ev": {"r2scan": 2.853, "hse06": 3.579, "dielectric_dependent_pbe0": 4.211, "dielectric_dependent_pbe0_with_vibrations": 4.174}, "cations": {"Al": {"anions_around": 4.214, "median_bond_angstrom": 1.839}, "Tm": {"anions_around": 6.125, "median_bond_angstrom": 2.279}}, "largest_force_left_ev_angstrom": 0.018, "structure_from_learned_potential": {"lattice_angstrom": [[11.265, 0.0, 0.0], [0.0, 11.265, 0.0], [0.0, 0.0, 11.265]], "sites_fractional": [["O", 0.0368, 0.766, 0.6775], ["Al", 0.9057, 0.808, 0.6021], ["Tm", 0.8976, 0.9864, 0.3373], ["Tm", 0.8056, 0.3379, 0.0336], ["Al", 0.128, 0.7192, 0.7974], ["Al", 0.3153, 0.1398, 0.1369], ["O", 0.6667, 0.3093, 0.1666], ["O", 0.1869, 0.4591, 0.5847], ["O", 0.099, 0.3751, 0.2817], ["N", 0.6517, 0.141, 0.4593], ["O", 0.6518, 0.4478, 0.69], ["O", 0.4277, 0.7662, 0.9743], ["Tm", 0.2987, 0.0377, 0.3819], ["Tm", 0.481, 0.9193, 0.0857], ["N", 0.3171, 0.0072, 0.0249], ["Tm", 0.7438, 0.6127, 0.699], ["Al", 0.6342, 0.753, 0.2504], ["Tm", 0.4858, 0.2653, 0.3806], ["Al", 0.4976, 0.4037, 0.6853], ["Al", 0.3998, 0.3585, 0.9277], ["O", 0.946, 0.9459, 0.5323], ["O", 0.568, 0.7073, 0.5352], ["O", 0.996, 0.3717, 0.0486], ["N", 0.0604, 0.591, 0.3798], ["N", 0.3132, 0.2576, 0.0257], ["Al", 0.3737, 0.7213, 0.2483], ["Tm", 0.8938, 0.6866, 0.3146], ["N", 0.3935, 0.4197, 0.3095], ["O", 0.8937, 0.0684, 0.1688], ["Tm", 0.1602, 0.9226, 0.1098], ["N", 0.9226, 0.3872, 0.4997], ["O", 0.8759, 0.4817, 0.2493], ["Tm", 0.114, 0.9893, 0.636], ["O", 0.9626, 0.1672, 0.3673], ["O", 0.4601, 0.8891, 0.7142], ["Tm", 0.6879, 0.4797, 0.2361], ["N", 0.1419, 0.8494, 0.8992], ["Tm", 0.3274, 0.9054, 0.852], ["Tm", 0.6788, 0.2247, 0.7997], ["N", 0.8511, 0.1928, 0.6335], ["O", 0.699, 0.7698, 0.1058], ["Tm", 0.2335, 0.482, 0.39], ["N", 0.2778, 0.6795, 0.7358], ["Tm", 0.4662, 0.0783, 0.6303], ["Tm", 0.2042, 0.1511, 0.9074], ["O", 0.0641, 0.0621, 0.0083], ["O", 0.626, 0.0276, 0.1636], ["O", 0.4468, 0.9567, 0.4786], ["N", 0.431, 0.125, 0.2518], ["Tm", 0.5616, 0.1904, 0.0789], ["Tm", 0.1564, 0.7676, 0.3785], ["O", 0.2181, 0.8945, 0.5052], ["O", 0.8637, 0.3023, 0.8505], ["O", 0.4255, 0.5021, 0.5799], ["O", 0.9592, 0.6722, 0.1277], ["O", 0.2715, 0.8522, 0.2514], ["Tm", 0.7237, 0.318, 0.538], ["Tm", 0.5725, 0.6253, 0.0084], ["O", 0.1843, 0.0929, 0.2234], ["Al", 0.7117, 0.761, 0.4894], ["Tm", 0.8361, 0.6988, 0.9944], ["O", 0.5418, 0.2875, 0.9093], ["O", 0.7368, 0.5196, 0.0382], ["O", 0.8779, 0.8786, 0.9394], ["Tm", 0.0312, 0.2002, 0.1917], ["N", 0.7343, 0.8667, 0.3607], ["O", 0.4971, 0.8339, 0.2591], ["O", 0.6817, 0.6921, 0.8588], ["O", 0.3362, 0.672, 0.4044], ["O", 0.0985, 0.1647, 0.5667], ["O", 0.7005, 0.6427, 0.3443], ["Al", 0.9754, 0.4383, 0.3586], ["Tm", 0.2408, 0.2614, 0.6468], ["Tm", 0.6295, 0.8719, 0.7909], ["Tm", 0.2954, 0.6282, 0.9618], ["O", 0.5425, 0.2605, 0.6453], ["N", 0.2595, 0.6107, 0.1669], ["O", 0.6256, 0.4097, 0.4067], ["Tm", 0.3936, 0.7894, 0.569], ["N", 0.5176, 0.6162, 0.2092], ["N", 0.4261, 0.4982, 0.0066], ["O", 0.6407, 0.0561, 0.7237], ["O", 0.0922, 0.2755, 0.7894], ["N", 0.7513, 0.836, 0.645], ["Tm", 0.7621, 0.0308, 0.5814], ["Al", 0.9505, 0.1987, 0.7607], ["Al", 0.395, 0.5027, 0.1692], ["Tm", 0.5851, 0.0007, 0.3452], ["N", 0.8546, 0.6707, 0.522], ["O", 0.7318, 0.167, 0.9795], ["O", 0.3489, 0.1903, 0.4987], ["O", 0.1092, 0.5917, 0.9087], ["N", 0.2818, 0.0784, 0.7404], ["O", 0.9117, 0.5465, 0.7539], ["Al", 0.9652, 0.2282, 0.5116], ["Al", 0.3004, 0.5268, 0.6799], ["N", 0.3527, 0.3972, 0.7721], ["O", 0.0137, 0.8482, 0.2911], ["Al", 0.0114, 0.951, 0.9031], ["Tm", 0.9984, 0.5516, 0.577], ["Tm", 0.0149, 0.431, 0.8641], ["Tm", 0.7669, 0.9958, 0.0482], ["Tm", 0.0749, 0.53, 0.1452], ["Tm", 0.5121, 0.5613, 0.4185], ["O", 0.5948, 0.9635, 0.9479], ["O", 0.9948, 0.0479, 0.7823]]}, "structure_after_r2scan": {"lattice_angstrom": [[11.337, -0.084, 0.14], [-0.084, 11.162, 0.2], [0.14, 0.2, 11.308]], "sites_fractional": [["O", 0.0322, 0.7786, 0.6849], ["Al", 0.9057, 0.8105, 0.5997], ["Tm", 0.9014, 0.9999, 0.3303], ["Tm", 0.818, 0.2836, 0.0602], ["Al", 0.1216, 0.7181, 0.8029], ["Al", 0.3068, 0.1323, 0.1332], ["O", 0.6602, 0.3042, 0.1749], ["O", 0.1927, 0.4648, 0.5804], ["O", 0.1008, 0.383, 0.2818], ["N", 0.6472, 0.1386, 0.4652], ["O", 0.6543, 0.4432, 0.701], ["O", 0.4246, 0.7609, 0.9704], ["Tm", 0.293, 0.0538, 0.3896], ["Tm", 0.4686, 0.9144, 0.0892], ["N", 0.3134, 0.0078, 0.0191], ["Tm", 0.7522, 0.6092, 0.7035], ["Al", 0.6367, 0.7521, 0.2485], ["Tm", 0.4936, 0.2667, 0.3714], ["Al", 0.4967, 0.4061, 0.6936], ["Al", 0.3891, 0.353, 0.9316], ["O", 0.9466, 0.9503, 0.5232], ["O", 0.5658, 0.7194, 0.5239], ["O", 0.9992, 0.365, 0.0566], ["N", 0.0612, 0.6, 0.3781], ["N", 0.2854, 0.2604, 0.03], ["Al", 0.3767, 0.7125, 0.2458], ["Tm", 0.8953, 0.6954, 0.3094], ["N", 0.3986, 0.4224, 0.3147], ["O", 0.8783, 0.1207, 0.158], ["Tm", 0.1501, 0.9099, 0.1086], ["N", 0.9269, 0.3911, 0.5013], ["O", 0.8832, 0.4939, 0.2505], ["Tm", 0.1121, 0.9867, 0.6351], ["O", 0.966, 0.1766, 0.3663], ["O", 0.4581, 0.8879, 0.7107], ["Tm", 0.6974, 0.4814, 0.2295], ["N", 0.137, 0.8465, 0.9017], ["Tm", 0.3235, 0.9033, 0.8501], ["Tm", 0.6734, 0.2277, 0.8053], ["N", 0.8547, 0.1942, 0.634], ["O", 0.7164, 0.7709, 0.1117], ["Tm", 0.235, 0.4877, 0.3811], ["N", 0.2692, 0.678, 0.7387], ["Tm", 0.4718, 0.0807, 0.6258], ["Tm", 0.1957, 0.1458, 0.9048], ["O", 0.0577, 0.0519, 0.0107], ["O", 0.6135, 0.0248, 0.163], ["O", 0.4395, 0.9626, 0.4762], ["N", 0.4228, 0.1281, 0.2469], ["Tm", 0.5509, 0.1925, 0.0841], ["Tm", 0.1601, 0.7748, 0.3728], ["O", 0.2166, 0.8942, 0.5025], ["O", 0.8651, 0.2867, 0.863], ["O", 0.4343, 0.5141, 0.5909], ["O", 0.9725, 0.6893, 0.1248], ["O", 0.2779, 0.8405, 0.2323], ["Tm", 0.7207, 0.3181, 0.5393], ["Tm", 0.5783, 0.6238, 0.0079], ["O", 0.1805, 0.0829, 0.2258], ["Al", 0.7151, 0.7634, 0.4874], ["Tm", 0.8442, 0.6937, 0.9942], ["O", 0.5229, 0.2732, 0.9078], ["O", 0.743, 0.5234, 0.0436], ["O", 0.8721, 0.88, 0.9376], ["Tm", 0.0506, 0.217, 0.193], ["N", 0.7421, 0.8723, 0.3546], ["O", 0.5, 0.8291, 0.264], ["O", 0.6891, 0.6899, 0.8588], ["O", 0.3353, 0.6712, 0.4029], ["O", 0.1056, 0.1659, 0.5558], ["O", 0.7022, 0.6431, 0.3448], ["Al", 0.9787, 0.4473, 0.3591], ["Tm", 0.2428, 0.2617, 0.6426], ["Tm", 0.6251, 0.8671, 0.7904], ["Tm", 0.3004, 0.6165, 0.9556], ["O", 0.5399, 0.2646, 0.6482], ["N", 0.2659, 0.5991, 0.1664], ["O", 0.6287, 0.4105, 0.4068], ["Tm", 0.3926, 0.7915, 0.5646], ["N", 0.523, 0.6162, 0.2055], ["N", 0.4352, 0.4893, 0.0071], ["O", 0.6404, 0.0571, 0.728], ["O", 0.0887, 0.2757, 0.7821], ["N", 0.7505, 0.8345, 0.6422], ["Tm", 0.7633, 0.032, 0.5836], ["Al", 0.9483, 0.1967, 0.7614], ["Al", 0.4019, 0.4987, 0.1689], ["Tm", 0.5837, 0.996, 0.347], ["N", 0.8579, 0.6733, 0.5218], ["O", 0.7114, 0.156, 0.9791], ["O", 0.356, 0.1964, 0.4969], ["O", 0.1042, 0.5862, 0.9237], ["N", 0.2775, 0.0766, 0.7338], ["O", 0.9193, 0.547, 0.7576], ["Al", 0.9698, 0.2315, 0.5112], ["Al", 0.2993, 0.5281, 0.6797], ["N", 0.3468, 0.3986, 0.7771], ["O", 0.0212, 0.8655, 0.2787], ["Al", 0.0079, 0.9472, 0.9033], ["Tm", 0.0044, 0.5528, 0.5753], ["Tm", 0.0106, 0.4223, 0.8712], ["Tm", 0.7557, 0.9831, 0.0523], ["Tm", 0.0766, 0.5362, 0.1369], ["Tm", 0.5171, 0.563, 0.4191], ["O", 0.5997, 0.939, 0.9562], ["O", 0.9979, 0.0476, 0.782]]}, "run_times": ["r²SCAN and HSE06 on the channel's crystal in our DFT code (8 atoms): 227 s on 16 vCPUs (AMD EPYC).", "melt, quench and vibrations of the glass with PET-MAD, 6 runs (106 atoms): 1,789 to 2,173 s each on 4 vCPUs (AMD EPYC).", "r²SCAN relaxation of the glass in our DFT code, 6 runs (106 atoms): 152 to 330 s each on 16 vCPUs (AMD EPYC, Intel Xeon).", "levels of the glass in our DFT code, once with HSE06 and twice with dielectric-dependent PBE0, 6 runs (106 atoms): 190 to 588 s each on 16 vCPUs (AMD EPYC, Intel Xeon).", "melt and quench of the insulator on the channel with PET-MAD, 10 runs (231 atoms): 570 to 1,096 s each on 16 vCPUs (AMD EPYC, Intel Xeon).", "r²SCAN relaxation of the stack in our DFT code, 10 runs (231 atoms): 243 to 454 s each on 16 vCPUs (AMD EPYC)."]}